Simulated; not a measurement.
{"material": "perovskite CaTiO₃ with 1 Mg for Ti and 2 Nb for Ti in 8 formula units, in the lowest arrangement found, stress-free", "wanted": "its permittivity, soft modes and gap, as a capacitor's dielectric", "series": ["perovskite ATiO₃ with 1 Mg for Ti and 2 Nb for Ti in 8 formula units, in the lowest arrangement found, stress-free: A changes", "perovskite CaTiO₃ with 1 Mg for Ti in 8 formula units, made neutral, in the lowest arrangement found, stress-free: what makes it neutral changes", "perovskite CaTiO₃ with 1 M for Ti and 2 Nb for Ti in 8 formula units, in the lowest arrangement found, stress-free: M changes", "perovskite CaTiO₃ with 1 Mg for Ti and 2 M for Ti in 8 formula units, in the lowest arrangement found, stress-free: M changes"], "method": "Plane-wave PAW DFT in VASP 6.6.1 (a patched build, r10), at 0 K and without spin, in a neutral periodic cell, Ca₈Ti₅MgNb₂O₂₄. It has a cutoff of 600 eV, mostly the GW potentials, a correction for Pulay stress, and 8 k-points, moved a quarter of a step off Γ. The learned potential PET-MAD relaxed all 6 distinct arrangements of the added and missing atoms. It then searched for distortions from 190 shaken starts, and PBEsol relaxed its lowest 8 minima and went on from the lowest. The arrangements had two searches, of which the second and longer favoured symmetric ones, and replaced the first only if PBEsol put it 3 meV per formula unit lower. As the cell repeats, its added Mg and Nb atoms form endless sheets of sites under 4 Å apart. Each functional relaxed the atoms and the lattice itself, and went on downhill wherever a vibration at Γ was unstable, alone or with a strain, whose stiffness was taken from the learned potential. So only distortions with this cell's period were tried. Force constants are by central differences: along all 117 directions in PBEsol, and along the soft and polar ones (19 in r²SCAN+rVV10 and 24 in the LDA) in the others, with PBEsol's between the rest. Optical permittivities and Born charges are by perturbation theory, which VASP doesn't have for meta-GGAs. So each permittivity that is labelled r²SCAN+rVV10 has that functional's structure and forces, but PBEsol's optical part and Born charges on that structure. For fields of 1 MV/cm, the atoms are relaxed at fixed strain under the field's forces on their zero-field Born charges, with the symmetry that the field leaves. Gaps are on a finer mesh through Γ. A hybrid's is for the r²SCAN+rVV10 structure, as PBEsol's gap there plus the hybrid's change from it on a coarse mesh. The dielectric-dependent hybrid is PBE0 with its share of exact exchange set to 1 over PBEsol's mean optical permittivity there.", "definitions": "Permittivities are relative and at fixed strain, for one domain with classical ions at 0 K, and have no part from moving walls, hopping defects or carriers. a, b and c are the conventional axes of the ideal perovskite structure, as this cell deforms them. Where it shears them, values along a, b and c are along the three perpendicular directions that lie nearest to them. A mean is a third of the trace. A numerical range is for every force constant being 0.1 eV/Å² stiffer or softer, and a permittivity is given as over a value where a direction that carries a dipole is too flat to resolve. The permittivity between two fields is the change in electric displacement over the change in field, each applied to the relaxed cell. An axis's soft mode is the lowest transverse vibration that gives at least a tenth of the ions' permittivity along it, or else the one that gives most. Where several give about a tenth, a slight change in the forces can change which that is. A negative frequency is an imaginary one. A polar distortion is one that allows a polarisation which the ions on their ideal sites wouldn't, and may be only a dopant's off-centring. Shifts are from the nearest ideal sites, less the anions' mean shift. Their polarisation has no part from the electrons, and includes that of the atoms that move around a dopant or vacancy, which isn't ferroelectricity. Space groups hold within 0.012 Å, and coordinations are Hoppe's effective ones. A cell's framework is the bonds of the cations on Ti's sites, up to 1.3 times each one's mean length. The cell counts as its phase while it keeps most of the ideal framework's bonds, gains few others, and keeps roughly its shape, so it may be tilted, distorted, or rebuilt around a dopant.", "known_errors": ["Against measurements, where the first method is judged by marks that were set beforehand. In these checks alone, a cell with any polar distortion counts as having a 1/ε of 0, since none of the measured crystals is ferroelectric.", "1/ε of titanates and KTaO₃ at room temperature, in r²SCAN+rVV10, PBEsol and the LDA: 5 values are off by a mean 46%, 61% and 32%, or with signs −43%, −61% and −12% (mark 20%). That misses. Scored again afterwards, with each polar cell's own permittivity: 5 values are off by a mean 36%, 42% and 32%, or with signs −33%, −41% and −12%.", "1/ε of rutile, titanates and BaZrO₃ under 50 K, in r²SCAN+rVV10, PBEsol and the LDA: 6 values are off by a mean 32%, 49% and 31%, or with signs −27%, −49% and −2.7% (mark 20%). That misses.", "1/ε between undoped oxides or their axes, in r²SCAN+rVV10, PBEsol and the LDA: 20 changes are off by 23%, 24% and 26% of their mean size (mark 50%); the sign is right in 20, 20 and 20 of 20 (mark 80%). That passes. Scored again afterwards, with each polar cell's own permittivity: 20 changes are off by 24%, 26% and 26% of their mean size; the sign is right in 20, 19 and 20 of 20.", "1/ε with doping or alloying, in rutile, perovskites and MgO, where Al in rutile has only a sign, in r²SCAN+rVV10, PBEsol and the LDA: 7 changes are off by 132%, 122% and 136% of their mean size (mark 50%); the sign is right in 8, 5 and 7 of 10 (mark 80%). That misses. Scored again afterwards, with each polar cell's own permittivity: 7 changes are off by 62%, 72% and 63% of their mean size; the sign is right in 8, 6 and 7 of 10.", "Whether a crystal, alloy or strained film is ferroelectric when cold, in r²SCAN+rVV10, PBEsol and the LDA: it's right in 17, 15 and 17 of 19 (mark 80%). That passes.", "SrTiO₃'s permittivity between ±1 MV/cm at room temperature, from a fit that is probably extrapolated, and which of two directions in rutile a field lowers more, in r²SCAN+rVV10, PBEsol and the LDA: 1 value is off by 39%, 54% and 17%, or with signs 39%, 54% and 17% (mark 30%); the sign is right in 1, 1 and 1 of 1 (mark 100%). That misses.", "Undoped oxides' soft modes at room temperature, in r²SCAN+rVV10, PBEsol and the LDA: 11 values are off by a mean 17%, 27% and 15%, or with signs −14%, −27% and −9% (mark 15%). That misses.", "Undoped oxides' lattice constants at room temperature, in r²SCAN+rVV10, PBEsol and the LDA: 12 values are off by a mean 0.2%, 0.3% and 1.2%, or with signs −0.2%, −0.3% and −1.2% (mark 0.5%). That passes.", "Undoped oxides' optical permittivity, which for the first method is PBEsol's on its structure, in r²SCAN+rVV10, PBEsol and the LDA: 7 values are off by a mean 15%, 16% and 15%, or with signs 15%, 16% and 15% (mark 10%). That misses.", "Undoped oxides' gaps, mostly optical ones, in HSE06, the dielectric-dependent hybrid, r²SCAN+rVV10, PBEsol and the LDA: 18 values are off by a mean 8%, 6%, 29%, 42% and 40%, or with signs −2.6%, 3.0%, −29%, −42% and −40% (mark 10%); 11 changes are off by 38%, 20%, 38%, 48% and 43% of their mean size (mark 50%); the sign is right in 10, 11, 10, 9 and 10 of 11 (mark 80%). That passes.", "Undoped CaTiO₃'s permittivity in r²SCAN+rVV10 is about 290 to 590 along its axes, against a measured 170 at room temperature (quoted by Železný and others).", "A ferroelectric cell's permittivity is that of one frozen domain. So a dopant or strain that makes it more polar can lower it here, and yet raise it at room temperature, by bringing the Curie point nearer. No such permittivity has a check against measurements.", "A finer k-mesh moved a soft mode's force constant by up to 0.1 eV/Å² in rutile, anatase and SrTiO₃, which is about 3% of a permittivity of 100, and 30% of one of 1,000. Equivalent axes can differ by as much. Four cases were repeated whole on finer meshes, which moved their gaps by under 1%.", "In the first 63 repeats in Quantum ESPRESSO, with other potentials, PBEsol's 1/ε differed by a median 3%. Soft crystals differed more: KTaO₃'s permittivity was about 330 here and 2,500 there, and BaO's 109 and 75.", "A doped cell is one arrangement, and not an average over them. So the arrangement, and the cell's shape, can decide the sign of a change, and of a trend with the share.", "The learned potential slightly favours polar forms. Of the first 135 cells that were searched again from another seed, two ended lower, by 1 and 4 meV per formula unit. "], "doubts": ["Some of these results are doubtful; see the notes after them."], "static_permittivity_along_a_b_c": {"r²SCAN+rVV10": [95.4, 212, 155], "PBEsol": [110, 209, 159], "LDA": [72.1, 172, 144]}, "mean_static_permittivity": {"r²SCAN+rVV10": 154, "PBEsol": 159, "LDA": 129}, "principal_static_permittivities": {"r²SCAN+rVV10": [93.5, 155, 214], "PBEsol": [105, 153, 220], "LDA": [71.5, 134, 183]}, "optical_permittivity_along_a_b_c": {"PBEsol on the r²SCAN+rVV10 structure": [5.57, 5.68, 5.66], "PBEsol": [5.55, 5.66, 5.63], "LDA": [5.63, 5.74, 5.71]}, "along b (the most polarisable axis in PBEsol)": {"static_permittivity's_numerical_range": {"r²SCAN+rVV10": [191, 240], "PBEsol": [188, 236], "LDA": [155, 194]}, "permittivity_between_fields_of_±1_MV_per_cm": {"r²SCAN+rVV10": 140, "PBEsol": 150, "LDA": 110}, "polarisation_gained_in_each_field_uC_per_cm2": {"r²SCAN+rVV10": [10.56, 14.1], "PBEsol": [11.32, 15.04], "LDA": [9.76, 9.47]}, "energy_stored_in_each_field_J_per_cm3": {"r²SCAN+rVV10": [4.39, 4.45], "PBEsol": [4.46, 4.35], "LDA": [4.21, 3.96]}}, "soft_mode_along_a_b_c_per_cm": {"r²SCAN+rVV10": [72, 72, 71], "PBEsol": [63, 63, 78], "LDA": [83, 62, 62]}, "its_share_of_the_ions'_permittivity": {"r²SCAN+rVV10": [0.2, 0.42, 0.14], "PBEsol": [0.28, 0.29, 0.22], "LDA": [0.1, 0.33, 0.28]}, "the_cell's_lowest_and_highest_optical_vibration_per_cm": {"PBEsol": [64, 806]}, "gap_eV": {"r²SCAN+rVV10": 2.74, "PBEsol": 2.37, "LDA": 2.28, "HSE06": 3.86, "dielectric-dependent hybrid": 3.95}, "dielectric-dependent_hybrid's_share_of_exact_exchange": 0.177, "space_group": {"r²SCAN+rVV10": "P1, with a polar distortion", "PBEsol": "P1, with a polar distortion", "LDA": "P1, with a polar distortion"}, "a_b_c_A": {"r²SCAN+rVV10": [3.858, 3.841, 3.83], "PBEsol": [3.855, 3.838, 3.825], "LDA": [3.816, 3.801, 3.785]}, "angles_deg": {"r²SCAN+rVV10": [89.9, 89.9, 91.3], "PBEsol": [89.9, 89.9, 91.5], "LDA": [89.9, 89.9, 91.6]}, "volume_per_formula_unit_A3": {"r²SCAN+rVV10": 56.73, "PBEsol": 56.58, "LDA": 54.87}, "mean_polar_shift_of_Ti_along_a_b_c_A": {"r²SCAN+rVV10": [-0.045, 0.009, -0.021], "PBEsol": [-0.046, 0.009, -0.028], "LDA": [-0.037, -0.001, -0.007]}, "polarisation_of_the_ions'_shifts_by_formal_charges_uC_per_cm2": {"r²SCAN+rVV10": 4.8, "PBEsol": 5.2, "LDA": 3.6}, "mean_angle_at_the_anions_that_join_octahedra_deg": {"r²SCAN+rVV10": 152.4, "PBEsol": 151.9, "LDA": 151.2}, "what_explains_them_in_r²SCAN+rVV10": {"by_element": {"Ca": {"mean_bond_A": 2.455, "shortest_bond_A": 2.284, "coordination": 7.3, "largest_shift_A": 0.32, "mean_PBEsol_born_charge_along_a_b_c_e": [2.46, 2.48, 2.43]}, "Ti": {"mean_bond_A": 1.955, "shortest_bond_A": 1.848, "coordination": 5.8, "largest_shift_A": 0.12, "mean_PBEsol_born_charge_along_a_b_c_e": [6.1, 6.73, 6.78]}, "Mg": {"mean_bond_A": 2.049, "shortest_bond_A": 2.03, "coordination": 6.0, "largest_shift_A": 0.01, "mean_PBEsol_born_charge_along_a_b_c_e": [2.67, 2.65, 2.65]}, "Nb": {"mean_bond_A": 1.976, "shortest_bond_A": 1.926, "coordination": 5.9, "largest_shift_A": 0.02, "mean_PBEsol_born_charge_along_a_b_c_e": [7.89, 6.82, 6.76]}, "O": {"largest_shift_A": 0.53, "mean_PBEsol_born_charge_along_a_b_c_e": [-2.86, -2.91, -2.89]}}, "framework's_bonds": {"ideal": 48, "lost": 0, "new": 0}, "valence_edge": {"over_the_mean_potential_at_the_oxygen_cores_eV": 121.95, "elements'_shares": {"O": 0.95}}, "conduction_edge": {"over_the_mean_potential_at_the_oxygen_cores_eV": 124.69, "elements'_shares": {"Ti": 0.72, "Nb": 0.2, "O": 0.07}}}, "changes": {"from": "perovskite CaTiO₃, stress-free", "1000 over the mean static permittivity": {"r²SCAN+rVV10": 4.5, "PBEsol": 6.1, "LDA": 2.5, "methods_agree_on_the_sign": "yes", "note": "In PBEsol this change is only an estimate, since a direction in the cell that it's compared with is too flat to resolve. With a force constant of 0.02 eV/Å² there, 1000 over that cell's permittivity is 0.2, but it could be from 0 to 0.9."}, "the permittivity between fields of ±1 MV/cm along the most polarisable axis": {"r²SCAN+rVV10": -51.0, "PBEsol": -58.0, "LDA": -39.0, "methods_agree_on_the_sign": "yes"}, "the gap, in eV": {"r²SCAN+rVV10": -0.1, "PBEsol": -0.06, "LDA": -0.14, "HSE06": -0.11, "dielectric-dependent hybrid": 0.09, "methods_agree_on_the_sign": "no"}}, "r²SCAN+rVV10_structure": {"cell_A": [[7.715, -0.088, 0.004], [-0.088, 7.682, 0.004], [0.004, 0.004, 7.659]], "fractional_positions": {"Ca": "0.0334 0.9890 0.0043; 0.9730 0.0259 0.4902; 0.0233 0.4683 0.0089; 0.9875 0.5230 0.4984; 0.5100 0.9771 0.0011; 0.4769 0.0318 0.4925; 0.5239 0.4726 0.0112; 0.4664 0.5134 0.4956", "Ti": "0.2500 0.2487 0.2506; 0.2493 0.2538 0.7491; 0.2494 0.7486 0.2459; 0.2394 0.7566 0.7431; 0.7386 0.7466 0.7499", "Mg": "0.7497 0.2499 0.2505", "Nb": "0.7501 0.2498 0.7504; 0.7509 0.7507 0.2477", "O": "0.2809 0.2926 0.9965; 0.0104 0.2061 0.2095; 0.2940 0.9966 0.2143; 0.2185 0.2049 0.5039; 0.0019 0.2063 0.7948; 0.2938 0.9995 0.7874; 0.2011 0.7242 0.0011; 0.0036 0.7940 0.2943; 0.2064 0.5034 0.2867; 0.3032 0.7753 0.5007; 0.0046 0.7923 0.7043; 0.2095 0.4985 0.7119; 0.6945 0.2148 0.9936; 0.4891 0.2946 0.2910; 0.7065 0.9910 0.3025; 0.8049 0.2850 0.5073; 0.4993 0.2934 0.7052; 0.7079 0.9960 0.7007; 0.7815 0.8121 0.9975; 0.4982 0.7060 0.2067; 0.7943 0.5087 0.2004; 0.7219 0.6886 0.5042; 0.5058 0.7069 0.7956; 0.7962 0.5032 0.8005"}}, "notes_on_the_results": {"doubts": ["In r²SCAN+rVV10, PBEsol and the LDA the cell is polar, so its permittivity may be a frozen ferroelectric's, and far from that at room temperature."]}, "run_times": ["a search with the learned potential PET-MAD (40 atoms): 245 s on 16 vCPUs (AMD EPYC).", "a search with the learned potential PET-MAD (40 atoms): 320 s on 32 vCPUs (AMD EPYC).", "PBEsol relaxation in VASP, 9 runs (40 atoms): 269 to 565 s each on 32 vCPUs (AMD EPYC, Intel Xeon).", "PBEsol forces on displaced atoms in VASP, 13 runs (40 atoms): 934 to 2,393 s each on 32 vCPUs (AMD EPYC, Intel Xeon).", "r²SCAN+rVV10 relaxation in VASP (40 atoms): 925 s on 32 vCPUs (AMD EPYC).", "PBEsol permittivity and Born charges by perturbation theory in VASP, 2 runs (40 atoms): 1,390 to 2,261 s each on 32 vCPUs (AMD EPYC).", "r²SCAN+rVV10 forces on displaced atoms in VASP, 7 runs (40 atoms): 840 to 1,498 s each on 32 vCPUs (AMD EPYC, Intel Xeon).", "r²SCAN+rVV10 relaxation under constant forces in VASP, 5 runs (40 atoms): 917 to 6,620 s each on 32 vCPUs (AMD EPYC, Intel Xeon).", "r²SCAN+rVV10 levels on a fine mesh in VASP (40 atoms): 1,004 s on 32 vCPUs (AMD EPYC).", "PBEsol relaxation under constant forces in VASP, 2 runs (40 atoms): 455 to 905 s each on 32 vCPUs (AMD EPYC, Intel Xeon).", "PBEsol levels on a fine mesh in VASP, 2 runs (40 atoms): 586 to 647 s each on 32 vCPUs (AMD EPYC).", "LDA relaxation in VASP (40 atoms): 579 s on 32 vCPUs (AMD EPYC).", "LDA forces on displaced atoms in VASP, 4 runs (40 atoms): 912 to 1,452 s each on 32 vCPUs (AMD EPYC).", "LDA permittivity and Born charges by perturbation theory in VASP (40 atoms): 1,226 s on 32 vCPUs (AMD EPYC).", "LDA relaxation under constant forces in VASP, 2 runs (40 atoms): 420 to 513 s each on 32 vCPUs (Intel Xeon).", "LDA levels on a fine mesh in VASP (40 atoms): 527 s on 32 vCPUs (AMD EPYC).", "HSE06 single point in VASP (40 atoms): 780 s on 32 vCPUs (Intel Xeon).", "dielectric-dependent hybrid single point in VASP (40 atoms): 958 s on 32 vCPUs (AMD EPYC)."]}